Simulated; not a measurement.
{"formula": "PdGeSeS2", "space_group": "C2/m", "property": "point defect", "of": {"defect": "F on S's site", "site": ["S", "4i", 0.1294, 0, 0.9646]}, "method": {"name": "r²SCAN+rVV10 supercell at one k-point, searched from several starting structures in PBEsol, corrected for its size, and set against HSE06's band edges", "program": "VASP 6.6.1, with our DFT code for the band edges and the permittivity, and pydefect 0.10.1 for the correction"}, "notes": ["Charges from +1 to −1 were calculated, in a supercell of 50 atoms whose images lie 10.1 Å apart. There, at one mean-value k-point, away from Γ, VASP relaxed eleven defect structures with PBEsol, and then, with r²SCAN+rVV10, the best at each charge that the defect held. A relaxation stops, often at its first step in the second functional, once it is predicted to gain under 4 meV more in the first or 8 meV in the second, and that gain is counted. One that runs out of steps may have up to 50 meV left. The size correction (after Kumagai and Oba) uses a static permittivity of 6.4 to 11.7 by axis. Of two sites it is on the one that is lowest at a charge of +1, by 0.45 eV in PBEsol. Its other charges were started only there, and on another site its levels may differ.", "F₂ is taken as no richer than at 1000 K and 1 bar, and all else is at 0 K.", "The remaining notes are on the crystal's structure and ground state.", "The gap in r²SCAN+rVV10 is typically 20 to 30% too narrow, by our tests."], "caution": "Some of these results are doubtful; see the notes after them.", "values": {"host_band_gap_eV": 2.04, "stable_charges": [1, 0, -1], "transition_levels": [{"charges": "+1/0", "above_valence_band_eV": 1.15, "below_conduction_band_eV": 0.89}, {"charges": "0/-1", "above_valence_band_eV": 1.32, "below_conduction_band_eV": 0.73}], "formation_energy_with_fermi_level_at_valence_band_top_eV": {"+1": 0.34, "0": 1.49, "-1": 2.81}, "formation_energy_with_fermi_level_in_mid_gap_eV": 1.36, "growth_for_these_energies": {"favours_the_defect": "most", "chemical_potentials_from_elements_at_0_K_eV": {"F": -3.11, "S": -0.3}, "in_equilibrium_with": ["solid PdGeS₃ from the Materials Project", "solid PdGeSe₃ from Alexandria", "solid Ge₃F₈ from the Materials Project", "solid PdSe₂ (structure by analogy)", "solid PdGeS (structure by analogy)"]}, "unpaired_electrons": {"+1": 0, "0": 1, "-1": 0}, "capture_of_a_carrier": {"charge_before": 0, "captures": "hole", "zero_phonon_line_eV": 1.15, "relaxation_energy_eV": 0.58, "mean_phonon_energy_meV": 21, "huang_rhys_factor": 28.0, "classical_barrier_to_nonradiative_capture_eV": 0.14, "emission_peak_if_radiative_eV": 0.57, "emission_width_at_300_K_eV": 0.42}}, "structure": {"cell": {"a": 14.324, "b": 3.502, "c": 9.364, "beta": 107.33}, "sites": [["Pd", "4i", 0.1174, 0, 0.4823], ["Ge", "4i", 0.4152, 0, 0.1904], ["Se", "4i", 0.4118, 0, 0.7071], ["S", "4i", 0.1294, 0, 0.9646], ["S", "4i", 0.3251, 0, 0.3476]], "relaxed_in": "r²SCAN+rVV10", "starting_structure": "a calculated one from the Open Quantum Materials Database"}, "ground_state": {"method": "r²SCAN+rVV10", "program": "our DFT code", "energy_above_hull_meV_per_atom": 2, "magnetic_order": "none"}, "notes_on_the_results": {"notes": ["Aligned by the mean electrostatic potential, HSE06's valence-band top lies 0.46 eV below r²SCAN+rVV10's, and its conduction-band bottom 0.34 eV above r²SCAN+rVV10's, whose gap is 1.24 eV with the supercell's settings. Unless it is said below, a deep level stays put while those edges move, so its depth changes by that edge's shift.", "At a charge of +1, it has 2 Ge at 2.01 Å, where S had 2 Ge at 2.24 Å, and lies 0.8 Å off the site. At a charge of 0, with one unpaired electron and 39% of the atoms' spin on one Ge, it has 1 Ge at 1.80 Å, where S had 2 Ge at 2.24 Å (of which 1 Ge is now 2.55 Å away), and lies 0.6 Å off the site. At a charge of −1, it has 1 Ge at 1.78 Å, where S had 2 Ge at 2.24 Å (of which 1 Ge is now 2.76 Å away), and lies 0.9 Å off the site.", "These energies put the crystal 2 meV per atom above its competing phases of other formulas, which is within the functional's error, so it is taken as level with them, which narrows the chemical potentials' range or fixes them.", "At a charge of 0 the defect can capture a hole from the valence-band top, which frees 1.15 eV. The atoms then move, by 5.8 amu^½ Å in mass-weighted distance, and give 0.58 eV to phonons, so the emission peaks at 0.57 eV. By the forces that set off that motion, the phonons' mean energy is 21 meV, and so the Huang–Rhys factor is 28. That makes the band 0.26 eV wide at half its height in the cold, and 0.42 eV at 300 K. The two states' parabolas cross 0.14 eV up, which is the classical barrier to capture without light. Any error in HSE06's gap passes into these energies. Stiff modes rule the phonons' mean energy, so the Huang–Rhys factor is a lower bound. In our tests in GaN, this method's emission peaks were 0.15 to 0.9 eV too low.", "The charge 0 is stable by only 0.08 eV, which is within this method's error, so it may not be stable at all. Only the nearest neighbours are listed, so longer bonds may be left out."], "on_the_method": {"known_error": "Twenty donors' levels were 0.15 eV from measured ones on average, but the seven deeper than 0.1 eV were 0.4 off and the worst 1.4; formation energies were 0.5 eV off for Schottky and Frenkel pairs, nearly all in halides, and a like calculation of neutral oxygen vacancies was 0.8 eV off."}}, "run_times": {"this_property": ["Our DFT code, r²SCAN single point, 2 runs (10 atoms): 11 s (60 k-points) and 23 s (225 k-points) on 4 vCPUs (AMD EPYC).", "Our DFT code, r²SCAN single point with band energies (10 atoms, 60 k-points, bands at 104 k-points): 9 s on 16 vCPUs (AMD EPYC).", "Our DFT code, r²SCAN single point with band energies, 2 runs (10 atoms, 60 k-points): 13 s (bands at 26 k-points) and 16 s (bands at 32 k-points) on 4 vCPUs (AMD EPYC).", "Our DFT code, HSE06 single point with band energies (10 atoms, 60 k-points, bands at 5 k-points): 2.2 min on 16 vCPUs (Intel Xeon).", "Our DFT code, r²SCAN single point with band energies (10 atoms, 96 k-points, bands at 4 k-points): 10 s on 4 vCPUs (Intel Xeon).", "Our DFT code, r²SCAN DFPT Γ-point phonons, permittivity and Born charges with their ground state (10 atoms, 60 k-points, further k-points of its own for the field's response): 56 s on 16 vCPUs (Intel Xeon).", "pydefect, finite-size charge corrections, 12 runs: 2 to 3 s each on 4 vCPUs, summing to 29 s.", "Its runs, timed or not, include those on the perfect crystal, and any on an element, but not those behind its hull of competing phases."]}}